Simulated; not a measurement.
{"property": "XPS core-level shifts at a defect", "host": "monoclinic ZrO₂", "formula": "ZrO2", "space_group": "P2_1/c", "defect": "Hf on a site of Zr next to N on a site of O", "symbol": "Hf_Zr–N_O(-1)", "charge": -1, "series": ["Core-level shifts of Hf in monoclinic ZrO₂", "Core-level shifts of N in monoclinic ZrO₂", "Core-level shifts of the host's atoms around a guest on a site of Zr next to N on a site of O in monoclinic ZrO₂"], "method": "Every value is calculated by DFT, and not measured, in the plane-wave PAW program VASP 6.6.1. The cell has 144 sites, on a lattice from r²SCAN in our DFT code, with one mean-value k-point, a cutoff of 410 eV and the PAW files Hf_sv_GW, N, O and Zr_sv. The start is the lowest state of this charge in an earlier search of many sites, shapes and spins, in r²SCAN and HSE06. Its relaxation is in the meta-GGA r²SCAN, as a closed shell. That state's bonds, charges and core levels are used to choose at most three atoms, within 5.5 Å of the defect. On that structure, r²SCAN, the screened hybrid HSE06 and the GGA PBEsol give each one's binding energy as the difference of two total energies (ΔSCF), without and with a whole core hole. Its electron leaves the cell, the valence electrons relax, and the atoms and the other core electrons are held. The hole has no spin, and there is no spin–orbit coupling. Such an energy holds a constant of the PAW file, so only its shift is given, from a reference in the same supercell. Our own code aligns each cell with the perfect one by its far atoms' core levels, and takes out the potential of a charged defect's images, as Kumagai and Oba's point charges (Phys. Rev. B 89, 195205) in the crystal's calculated static permittivity. Bader charges are from critic2, with the smooth valence density summed in the whole density's basins, so they can differ from all-electron ones. The warm-ups start from neutral atoms' density, which in a charged cell draws a harmless warning from VASP's mixer (BRMIX).", "definitions": "A positive shift is to a higher binding energy. It's that between two peaks of one sample, with one Fermi level, in the limit of few defects. A defect that moves the Fermi level also moves all the peaks together, which isn't counted. A charged defect's own potential is counted, with no screening by free carriers or by a nearby defect of the other sign. The initial-state part is from the Kohn–Sham core level in the ground state, and the screening part is the rest, which is negative where the electrons screen the hole better than at the reference. The final state is the one that an SCF with a closed shell reached, and there are no satellites, widths or intensities. Few atoms lie beside a dilute defect, so a shift doesn't show that its peak could be seen. A small v is a vacancy.", "lab_check": "This method missed its lab check, whose mark was a mean miss of 25%. On 36 shifts of a host's atom with one or two known bonds changed, r²SCAN's mean miss was 0.63 eV, or 56% of the measured shifts' mean size (59% in HSE06 and 52% in PBEsol). Of the 34 that were measured at 0.3 eV or more, it gave 33 the right sign and 1 almost no shift, but it gave the smaller shift of Si–H in silicon the wrong sign. All are lines of O, C, Si, Ge or As, so no metal's line was checked, and none was measured at a lone defect in a bulk crystal. They are of the same bond at a surface, at an interface or in a film, where its strain, screening and charge differ. Our shift was too large in 13 of the 14 where our defect was charged (mostly O–H), and too small in 15 of the 22 where it was neutral. On 6 shifts between two forms of a guest, mostly in heavily doped or implanted samples, r²SCAN's mean miss was 2.55 eV (89%), with every sign right. Most of that miss is from two shifts in SiO₂ between forms of opposite charge, which it made about 2.5 times too large.", "known_error": "In our tests in r²SCAN, a cell about twice as large moved 35 shifts at 16 charged defects by a mean 0.02 eV (1.5% of their mean size) and at most 0.08, and 12 shifts at 6 neutral ones by a mean 0.04 eV (6%) and at most 0.15, at a deep defect in silicon. A cutoff of 600 eV with harder PAW files for the light elements moved 20 shifts by a mean 0.01 eV (0.7%). Like atoms' core levels in the perfect cells differ by up to 0.04 eV, and mostly by under 0.01, so a shift of under 0.1 eV means little. Searching 61 defects again, with three times the random moves, found a lower state at 7 of their 183 stable charges (4%).", "notes": ["In our tests on a few gas molecules, this PAW file for Hf, with its frozen core, made Hf 4f shifts from the HfO₂ molecule's line about 0.3 eV (19%) larger than all-electron ΔSCF's in PySCF."], "lines": [{"line": "Hf 4f", "atom": "Hf1", "which": "the defect's own Hf", "neighbours_in_r²SCAN": "6 O at 2.07 to 2.27 Å and 1 N at 2.18 Å", "Bader_charge_in_r²SCAN_e": 2.62, "against": "the line of Hf_Zr(0) in the same crystal", "shift_eV": {"r²SCAN": -0.44, "HSE06": -0.47, "PBEsol": -0.42}, "agreement_between_methods": "The three methods agree on the sign. They span 0.05 eV, or 11% of their mean size.", "parts_in_r²SCAN_eV": {"initial_state": -0.35, "screening": -0.09}, "alignment_and_images_included_in_r²SCAN_eV": -0.15, "reference_sites_in_r²SCAN": [{"neighbours": "7 O at 2.04 to 2.25 Å", "Bader_charge_e": 2.65}]}, {"line": "N 1s", "atom": "N2", "which": "the defect's own N", "neighbours_in_r²SCAN": "3 Zr at 2.12 to 2.19 Å, 1 Hf at 2.18 Å and 4 O at 2.60 to 2.72 Å", "Bader_charge_in_r²SCAN_e": -1.68, "against": "the line of N_O(-1) in the same crystal", "shift_eV": {"r²SCAN": 0.0, "HSE06": -0.01, "PBEsol": -0.01}, "agreement_between_methods": "The three methods agree that it's within 0.1 eV of zero. They span 0.01 eV.", "parts_in_r²SCAN_eV": {"initial_state": -0.04, "screening": 0.04}, "alignment_and_images_included_in_r²SCAN_eV": -0.01, "reference_sites_in_r²SCAN": [{"neighbours": "4 Zr at 2.11 to 2.19 Å and 4 O at 2.59 to 2.72 Å", "Bader_charge_e": -1.68}]}, {"line": "O 1s", "atom": "O4", "which": "the O whose bonds the defect changes most, or one of several such, which is on or near a site of its own, 2.1 Å from the nearest part of the defect", "neighbours_in_r²SCAN": "2 Zr at 2.05 to 2.14 Å and 1 Hf at 2.11 Å", "Bader_charge_in_r²SCAN_e": -1.31, "against": "the line of O on the same kind of site in the perfect crystal", "shift_eV": {"r²SCAN": -0.29, "HSE06": -0.31, "PBEsol": -0.28}, "shift_from_the_mean_line_of_all_its_sites_eV": {"r²SCAN": -0.52, "HSE06": -0.56, "PBEsol": -0.51}, "agreement_between_methods": "The three methods agree on the sign. They span 0.03 eV, or 10% of their mean size.", "parts_in_r²SCAN_eV": {"initial_state": -0.31, "screening": 0.02}, "alignment_and_images_included_in_r²SCAN_eV": -0.15, "reference_sites_in_r²SCAN": [{"share": 0.5, "neighbours": "4 Zr at 2.15 to 2.27 Å", "Bader_charge_e": -1.36, "shift_from_the_mean_eV": 0.22}, {"is_this_atom's": true, "share": 0.5, "neighbours": "3 Zr at 2.05 to 2.16 Å", "Bader_charge_e": -1.3, "shift_from_the_mean_eV": -0.22}]}], "structure_in_r²SCAN": {"shape": "One Hf lies on a 7-fold site of Zr, with 6 O at 2.07 to 2.27 Å and 1 N at 2.18 Å. One N lies on a 4-fold site of O, with 3 Zr at 2.12 to 2.19 Å, 1 Hf at 2.18 Å and 4 O at 2.60 to 2.72 Å. Those two atoms are 2.18 Å apart. The site of O that holds N is of kind 1 of 2, which has 4 Zr at 2.15 to 2.27 Å in the perfect crystal.", "largest_force_eV_per_Å": 0.03, "triplet_above_the_closed_shell_at_this_structure_and_k_point_eV": 4.11, "nearest_and_most_shifted_atoms": {"columns": "atom, x, y and z (Å from the defect's middle), Bader charge (e), and initial-state shift (eV; Hf 4f, N 1s, O 1s and Zr 3d) from its own site in the perfect crystal, or for one of the defect's own atoms from its reference", "rows": ["Hf1 -0.529 -0.753 0.583 +2.62 -0.35", "N2 0.529 0.753 -0.582 -1.68 -0.04", "O3 -2.296 0.296 0.330 -1.30 -0.20", "O4 -1.758 -2.294 1.341 -1.31 -0.31", "Zr5 -0.116 2.213 -1.971 +2.60 -0.51", "Zr6 2.064 -0.335 -1.573 +2.60 -0.52", "O7 0.068 0.677 2.062 -1.36 -0.21", "O8 -1.352 -1.497 -1.273 -1.30 -0.21", "O9 0.998 -1.957 -0.371 -1.36 -0.22", "Zr10 1.631 1.784 1.000 +2.61 -0.48", "O11 0.580 -1.841 2.242 -1.36 -0.19", "O12 2.935 0.346 0.300 -1.30 -0.29", "O13 1.017 3.355 -0.361 -1.36 -0.22", "O14 0.965 0.692 -3.268 -1.35 -0.17", "O15 -1.870 1.131 -2.319 -1.30 -0.20", "O16 3.313 1.124 -2.344 -1.30 -0.20", "O17 3.812 -1.508 -1.267 -1.31 -0.26", "O18 3.384 2.932 1.331 -1.30 -0.23", "Zr19 4.583 -0.809 0.601 +2.65 -0.24"]}, "references": {"Hf_Zr(0)": "One Hf lies on a 7-fold site of Zr, with 7 O at 2.04 to 2.25 Å.", "N_O(-1)": "One N lies on a 4-fold site of O, with 4 Zr at 2.11 to 2.19 Å and 4 O at 2.59 to 2.72 Å. The site of O that holds N is of kind 1 of 2, which has 4 Zr at 2.15 to 2.27 Å in the perfect crystal."}, "primitive_cell_Å": ["5.1534 0.0000 -0.0098", "0.0000 5.2249 0.0000", "-0.8617 0.0000 5.2606"], "supercell_matrix": [[-1, -2, -1], [1, -2, 1], [-2, 1, 1]], "nearest_image_Å": 12.5}, "run_times": ["r²SCAN relaxation in VASP, with core levels and a triplet's single point, 3 runs (144 atoms): 529 to 1,159 s each on 16 vCPUs (AMD EPYC, Intel Xeon).", "r²SCAN relaxation of the perfect cell in VASP, with core levels and Bader charges (144 atoms): 405 s on 16 vCPUs (AMD EPYC).", "r²SCAN single point in VASP, and its Bader charges in critic2, 4 runs (144 atoms): 200 to 312 s each on 16 vCPUs (AMD EPYC, Intel Xeon).", "r²SCAN single points without a core hole and with each, in VASP, from a semilocal warm-up, 4 runs (144 atoms): 501 to 660 s each on 16 vCPUs (AMD EPYC, Intel Xeon).", "HSE06 single point without a core hole, in VASP, from a semilocal warm-up, 4 runs (144 atoms): 1,351 to 1,618 s each on 16 vCPUs (AMD EPYC).", "HSE06 single point with a core hole, in VASP, from a semilocal warm-up, 7 runs (144 atoms): 850 to 1,467 s each on 16 vCPUs (AMD EPYC, Intel Xeon).", "PBEsol single points without a core hole and with each, in VASP, from a semilocal warm-up, 4 runs (144 atoms): 236 to 523 s each on 16 vCPUs (AMD EPYC, Intel Xeon).", "PBEsol single point without a core hole, in VASP, from a semilocal warm-up (144 atoms): 140 s on 16 vCPUs (AMD EPYC)."]}